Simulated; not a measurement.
{"formula": "MgO", "space_group": "Fm-3m", "property": "point defect", "of": {"defect": "La on Mg's site"}, "method": {"name": "HSE06 supercell at one k-point, with the atoms relaxed from where r²SCAN left them after a search in PBEsol, and corrected for its size, with r²SCAN's changes of energy in a larger supercell of 160 atoms", "program": "VASP 6.6.1, with our DFT code for the band gap and the permittivities, and pydefect 0.10.1 for the correction", "known_error": "Twenty donors' levels were 0.13 eV from measured ones on average, but the eight deeper than 0.1 eV were 0.3 off and the worst 1.2; those tests had no larger supercell and no relaxation in the hybrid. This method failed a later check on impurities of many sorts, though it would have passed without the cases in Ge. It missed 11 of 52 measured levels, and we allowed at most a fifth. With each missed one put at a band edge, it was off by 17% of the gap on average, and a guess of mid-gap by 24%. That leaves out 54 more, which it hadn't settled or hadn't been run for. Of the 33 in hosts other than Ge it missed 2, and was off by 9%, against that guess's 24%."}, "notes": ["Charges from +1 to −1 were calculated, in a supercell of 78 atoms whose images lie 9.9 Å apart. There, at one mean-value k-point, away from Γ, VASP relaxed nine defect structures with PBEsol, and then, with r²SCAN, the best at each charge that the defect held. A relaxation stops, often at its first step in the second functional, once it is predicted to gain under 4 meV more in the first or 8 meV in the second, and that gain is counted. One that runs out of steps may have up to 50 meV left. The size correction (after Kumagai and Oba) uses a static permittivity of 9.8.", "Only the nearest neighbours are listed, so longer bonds may be left out.", "The remaining notes are on the crystal's structure and ground state.", "The gap in r²SCAN is typically 20 to 30% too narrow, by our tests."], "caution": "Some of these results are doubtful; see the notes after them.", "structure": {"cell": {"a": 4.204}, "sites": [["Mg", "4a", 0, 0, 0], ["O", "4b", 0.5, 0.5, 0.5]], "relaxed_in": "r²SCAN", "starting_structure": "a measured one from the Crystallography Open Database"}, "values": {"host_band_gap_eV": 6.54, "stable_charges": null, "transition_levels": [{"charges": "+1/0", "above_valence_band_eV": null, "below_conduction_band_eV": null}]}, "ground_state": {"method": "r²SCAN", "program": "our DFT code", "energy_above_hull_meV_per_atom": 0, "magnetic_order": "none"}, "notes_on_the_results": {"notes": ["VASP then relaxed the perfect cell and two of the defect's structures in HSE06, on the same lattice. The perfect cell's atoms hardly moved. The valence-band top is the perfect cell's highest level, moved by r²SCAN's step from its k-point to the true top, and the gap of 6.5 eV is HSE06's by our DFT code.", "The study in r²SCAN has these doubts. At a charge of 0 the electron settles on La, whose empty 4f levels r²SCAN puts too low, so that charge's energy and levels aren't settled. The hybrid started only from its structures, so a level beside a charge of 0 isn't settled here either.", "With r²SCAN, VASP also relaxed the states that are stable or nearly so in a larger supercell, of 160 atoms whose images lie 12.6 Å apart, and corrected them likewise. That changed their energies by −0.09 eV at +1 and −0.08 eV at 0. HSE06 wasn't run in that cell, and its energies at those charges are given the same changes.", "As the Fermi level rises through the gap, the defect's charge seems to go from +1 to 0. (+1/0) isn't settled: at a charge of 0, the study in r²SCAN, with self-interaction taken out, traps its electron, and the hybrid binds it less than that study does, and by under 0.6 eV if at all, starting from a structure from that study. It isn't known whether the defect can turn negative.", "Counting from the valence-band top, the study from r²SCAN's energies, in the same gap, has (+1/0) at 6.02 eV. That study's energy at a charge of 0 isn't plain r²SCAN's, whose self-interaction tends to spread a carrier. The trapped electron's energy is taken from its orbital, as calculated in the same structure without that carrier. Not all of that study's levels are settled.", "At a charge of +1, it has 6 O at 2.28 Å, where Mg had 6 O at 2.10 Å.", "The defect's own relaxation in HSE06 gained 0.03 eV at +1. With self-interaction taken out, the study in r²SCAN traps an electron 0.52 eV from the conduction-band bottom, at a charge of 0. Methods can differ by half an eV or more on such a carrier, even on one structure.", "Where La has a partly filled d or f shell, its levels are less sure, since its starting structures and spins come from semilocal functionals, and a hybrid too can misplace such a shell. At a charge of −1 the extra electrons spread widely from each of the search's usual starting structures that settled in PBEsol, whose conduction band lies too low. So three distorted starting structures were relaxed again at a k-point where that band lies 1.20 eV higher. None gave a settled structure with those electrons localised in the gap. A DX centre isn't ruled out.", "These further numbers aren't settled. A state at a charge of 0 isn't counted, since a carrier is bound less than in r²SCAN with its self-interaction taken out. If it is counted, then by HSE06's own states, at +1 and 0, (+1/0) lies 0.23 eV inside the conduction band.", "No starting structure put a second electron into the first one's distortion, so a state with two may lie lower than any here, which would deepen its level or add one.", "HSE06 often makes so wide a gap too narrow, by a few tenths of an eV or, in the widest, by over 2 eV, so levels may lie further from one edge or both than is given, and one just inside the true gap may be missed.", "This defect has settled charges or levels only in r²SCAN, so no other functional confirms them.", "Across a series of dopants on Mg's site in this crystal, r²SCAN and HSE06 mostly agree on the trend of the levels that both give as values. Among 6 dopants, 26 pairs of those levels have the same charges and lie at least 5% of the gap apart in some functional, and both put 25 of these pairs in the same order. That leaves out any level that one of them doesn't settle, on which they may agree less. On whether a dopant can turn positive, negative, both or neither anywhere in the gap, they agree for 7 of the 9 whose stable charges both give. DD-RSH-CAM has too few of those levels to be compared.", "The remaining notes are on the crystal's structure and ground state.", "Learned potentials relaxed some other structures of this formula and put them higher, and DFT didn't calculate them, so one may still be lower."]}, "run_times": {"this_property": ["Our DFT code, r²SCAN single point (2 atoms, 8×8×8 k-mesh): 4 s on 4 vCPUs (Intel Xeon).", "Our DFT code, HSE06 single point (2 atoms, 7×7×7 k-mesh): 2 s on 16 vCPUs (Intel Xeon).", "Our DFT code, r²SCAN single point with band energies (2 atoms, 10×10×10 k-mesh, bands at 4 k-points): 6 s on 4 vCPUs (Intel Xeon).", "Our DFT code, r²SCAN DFPT Γ-point phonons, permittivity and Born charges with their ground state (2 atoms, 8×8×8 k-mesh, further k-points of its own for the field's response): 7 s on 4 vCPUs (Intel Xeon).", "pydefect, finite-size charge corrections, 17 runs: 2 to 4 s each on 4 vCPUs (AMD EPYC), summing to 44 s.", "Its runs, timed or not, include those on the perfect crystal, and the semilocal search for the defect's structures."]}}